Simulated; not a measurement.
{"formula": "KRhF4", "space_group": "C2/c", "property": "band gap", "method": {"name": "HSE06, without phonons or spin–orbit coupling, but for the values that name the coupling", "program": "dft", "known_error": "In our tests on 13 compounds of Ru, Rh or Os without moments, to which it gave under 2.3 eV, HSE06's gap was always wider than the measured one, by 0.35 eV on average."}, "notes": ["If this gap lies between the filled and the empty d levels of Rh, excitations within that shell can absorb light far below it.", "Coordinates of k are in the reciprocal axes of the conventional cell."], "values": {"band_gap_eV": 3.2, "gap_type": "indirect, but nearly direct", "valence_top_at": "zone-boundary point k = (0.5, 0.5, −0.5)", "conduction_bottom_at": "zone-boundary point k = (1, 0, 0)", "least_direct_gap_eV": 3.21, "least_direct_gap_at": "zone-boundary point k = (1, 0, 0)", "band_gap_with_spin_orbit_eV": 3.16}, "structure": {"cell": {"a": 13.917, "b": 5.138, "c": 5.147, "beta": 112.49}, "sites": [["K", "4e", 0, 0.2373, 0.25], ["Rh", "4c", 0.25, 0.25, 0], ["F", "8f", 0.1013, 0.3254, 0.8891], ["F", "8f", 0.2082, 0.0844, 0.6239]], "relaxed_in": "r²SCAN", "starting_structure": "a calculated one from the Open Quantum Materials Database"}, "ground_state": {"method": "r²SCAN", "program": "dft", "energy_above_hull_meV_per_atom": 10, "band_gap_eV": 1.43, "magnetic_order": "none"}, "notes_on_the_results": {"notes": ["The gap with spin–orbit coupling is HSE06's, less the 0.04 eV that the coupling takes from the gap in r²SCAN on this structure."]}, "run_times": {"this_property": ["HSE06 single point with band energies (12 atoms, 120 k-points, bands at 5 k-points): 31 s on 16 vCPUs (Intel Xeon).", "r²SCAN+SOC single point with band energies (12 atoms, 60 k-points, with a search for the band edges over many further k-points): 11 s on 16 vCPUs (Intel Xeon).", "Together these used 11 vCPU-minutes.", "Of these, the runs added for a study of the band edges with spin–orbit coupling (methods run: r²SCAN+SOC) used 2.9 vCPU-minutes.", "A calculation may also rest on runs that weren't added for it."]}}